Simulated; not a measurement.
{"material": "amorphous Si₅₆Ca₄₄ oxynitride with 31% N", "family": "silicate glasses and oxynitrides", "design": {"base": "Si", "second": "Ca", "second_percent": 44, "third": null, "third_percent": 0, "fourth": null, "fourth_percent": 0, "nitrogen": 31}, "nominal_atomic_percent": {"Ca": 18.72, "N": 17.81, "O": 39.65, "Si": 23.82}, "method": "One cell of this glass, which learned potentials quenched from the melt and DFT then relaxed. One cell's values scatter about the glass's. Springs kept the hot anions from pairing. So fast a quench leaves more disorder than a real glass has, and the composition may really crystallise or unmix. VASP then calculated the cells in r²SCAN+rVV10 at one k-point, without spin. A learned potential proposes how the ions follow a strain or a field, and directions in which it slides are pinned. That can leave one cell's modulus a fifth too high. The moduli are Voigt's averages, an upper bound. Neighbours are counted within 1.32 times the cation's usual distance to its three nearest anions, and their means are over the cations. The mean bond length averages each kind of bond's median. The formation energy is from the elements' crystals and molecules, with no correction. The electrons' responses are plain r²SCAN's. The spectrum is of independent electrons on a finer mesh, with the empty bands raised by HSE06's shift. Tauc's line is fitted where α is 30,000 to 200,000 per cm, and no gap is given where it ends well below the cells' lowest transitions. The index is at 633 nm, from ε∞ in a finite field, with that spectrum's dispersion.", "check_against_measurements": {"summary": "Against measurements on dense films and bulk glasses of oxides and oxynitrides, this method's mean error, and its root-mean-square error in a change, were: density 1% low and 5% (45 cases); Young's modulus 18% low and 21% (29 cases); index 1% high and 3% (34 cases); dielectric constant κ 3% low and 37% (76 cases); Tauc gap 13% low and 23% (31 cases, and 1 with no value). Over amorphous materials of all sorts, they were 1% high and 2% for 50 bond lengths, and 1% high and 13% for 53 coordination numbers. No formation energy or thermal conductivity was compared.", "properties": {"density": {"bar": "met", "least_change_taken_as_resolved": "12%"}, "Young's modulus": {"bar": "missed, with an error in a change of 21% (23% among films), against a bar of 11% and 64% for predicting no change", "least_change_taken_as_resolved": "26%"}, "refractive index": {"bar": "missed, with an error in a change of 4.1% among films, against a bar of 3.5% and 19% for predicting no change", "least_change_taken_as_resolved": "7%"}, "dielectric constant κ": {"bar": "missed, with an error in a change of 37% (45% among films), against a bar of 15% and 90% for predicting no change", "least_change_taken_as_resolved": "45%"}, "Tauc gap": {"bar": "missed, with an error in a change of 23%, against a bar of 9% and 39% for predicting no change", "least_change_taken_as_resolved": "26%"}, "mean bond length": {"bar": "missed, with an error in a change of 2.7% among films, against a bar of 2% and 22% for predicting no change", "least_change_taken_as_resolved": "4%"}, "mean coordination number": {"bar": "missed, with an error in a change of 13% (15% among films), against a bar of 10% and 69% for predicting no change", "least_change_taken_as_resolved": "17%"}}}, "atoms_in_the_cell": {"Ca": 19, "N": 18, "O": 40, "Si": 24}, "density_g_per_cm3": 2.89, "youngs_modulus_gpa": 95.594, "mean_coordination": 4.814, "mean_bond_length_angstrom": 2.076, "formation_energy_ev_per_atom": -2.544, "static_dielectric_constant": 9.795, "refractive_index": 1.781, "tauc_gap_ev": 5.132, "bulk_modulus_gpa": 81.163, "shear_modulus_gpa": 36.662, "electronic_dielectric_constant": 3.098, "hse06_gap_between_levels_at_gamma_ev": 4.378, "failures": [], "structure_from_the_learned_potential": {"cubic_cell_side_angstrom": 11.029, "positions_angstrom": {"Ca": [[5.091, 0.926, 1.935], [3.381, 8.273, 3.153], [2.629, 0.466, 3.999], [0.056, 7.574, 5.265], [8.831, 7.608, 9.528], [4.754, 5.648, 2.646], [6.974, 1.884, 6.875], [3.18, 2.16, 9.822], [10.887, 5.207, 8.957], [3.399, 6.189, 10.547], [5.495, 5.015, 7.205], [0.548, 6.469, 2.039], [10.215, 0.159, 4.934], [2.518, 3.59, 2.063], [9.186, 2.755, 10.512], [2.969, 8.236, 6.91], [7.683, 5.948, 1.128], [10.26, 3.534, 4.359], [9.806, 10.587, 10.825]], "N": [[5.743, 3.359, 5.367], [0.54, 5.392, 4.255], [0.266, 2.089, 6.086], [6.151, 5.913, 4.454], [7.782, 7.607, 5.951], [9.886, 8.959, 1.544], [0.506, 0.027, 2.871], [6.104, 3.908, 1.792], [4.447, 9.435, 8.117], [2.314, 8.221, 9.382], [9.46, 9.714, 6.679], [6.507, 10.205, 6.339], [2.128, 1.337, 0.938], [6.115, 4.947, 10.29], [8.408, 10.22, 3.593], [8.203, 7.367, 3.149], [3.201, 2.043, 5.637], [1.198, 9.554, 0.556]], "O": [[8.828, 5.266, 10.039], [7.978, 3.855, 3.748], [6.114, 0.401, 8.775], [3.881, 3.837, 0.248], [10.698, 9.057, 9.196], [0.974, 9.337, 6.743], [7.437, 3.452, 8.455], [4.033, 3.585, 8.135], [0.17, 7.005, 10.654], [1.967, 4.784, 9.293], [3.338, 4.483, 4.298], [2.55, 6.883, 5.178], [8.76, 3.809, 1.385], [7.356, 8.022, 0.06], [5.649, 1.958, 10.851], [5.903, 8.546, 4.292], [0.563, 2.723, 2.716], [10.471, 1.402, 0.65], [5.95, 0.203, 3.989], [3.383, 10.638, 10.35], [10.371, 2.984, 8.645], [5.409, 7.799, 1.801], [1.979, 4.378, 6.558], [9.859, 6.454, 7.312], [2.722, 6.113, 1.756], [4.047, 2.302, 3.239], [7.362, 6.102, 8.138], [4.686, 8.274, 10.491], [10.828, 0.352, 8.314], [8.276, 1.416, 5.016], [3.45, 10.271, 2.018], [6.062, 10.348, 0.33], [7.424, 1.6, 2.473], [8.066, 0.826, 10.413], [8.064, 4.832, 5.993], [3.888, 9.86, 5.007], [7.349, 9.078, 8.311], [3.656, 6.124, 7.735], [0.984, 8.421, 3.187], [1.763, 2.112, 8.044]], "Si": [[7.437, 4.827, 9.28], [6.895, 4.473, 4.806], [0.921, 8.395, 10.253], [5.494, 3.716, 0.222], [10.795, 9.834, 7.678], [1.892, 2.571, 6.43], [5.954, 9.983, 7.963], [7.579, 0.603, 3.808], [7.565, 3.246, 2.276], [2.507, 10.724, 0.743], [2.914, 4.729, 8.009], [2.043, 5.368, 4.93], [0.585, 1.386, 1.784], [3.667, 9.186, 9.555], [6.514, 0.605, 10.358], [4.198, 3.008, 4.708], [7.025, 7.343, 4.385], [5.49, 9.961, 4.961], [8.733, 8.873, 2.72], [8.357, 6.233, 6.798], [7.912, 9.165, 6.693], [0.356, 9.529, 2.132], [0.109, 1.878, 7.805], [5.918, 8.596, 0.49]]}}, "structure_relaxed_by_dft": {"cubic_cell_side_angstrom": 11.018, "positions_angstrom": {"Ca": [[5.081, 0.945, 1.933], [3.339, 8.26, 3.133], [2.629, 0.467, 3.991], [0.044, 7.559, 5.271], [8.834, 7.613, 9.558], [4.741, 5.633, 2.637], [6.996, 1.894, 6.877], [3.184, 2.16, 9.814], [10.872, 5.208, 8.962], [3.413, 6.183, 10.539], [5.5, 4.994, 7.24], [0.525, 6.455, 2.033], [10.215, 0.152, 4.907], [2.509, 3.592, 2.069], [9.159, 2.769, 10.52], [2.981, 8.233, 6.881], [7.672, 5.943, 1.148], [10.239, 3.53, 4.344], [9.833, 10.615, 10.768]], "N": [[5.721, 3.354, 5.386], [0.524, 5.382, 4.252], [0.247, 2.082, 6.09], [6.15, 5.902, 4.418], [7.785, 7.587, 5.933], [9.863, 8.962, 1.488], [0.505, 0.019, 2.854], [6.116, 3.901, 1.785], [4.455, 9.425, 8.098], [2.326, 8.204, 9.364], [9.471, 9.694, 6.646], [6.51, 10.182, 6.321], [2.134, 1.34, 0.936], [6.086, 4.964, 10.28], [8.401, 10.193, 3.568], [8.215, 7.353, 3.129], [3.178, 2.033, 5.633], [1.205, 9.545, 0.544]], "O": [[8.817, 5.272, 10.063], [7.959, 3.828, 3.77], [6.127, 0.402, 8.757], [3.875, 3.837, 0.266], [10.699, 9.03, 9.173], [0.995, 9.337, 6.733], [7.427, 3.46, 8.475], [4.019, 3.577, 8.138], [0.18, 6.994, 10.651], [1.963, 4.798, 9.289], [3.332, 4.484, 4.304], [2.53, 6.879, 5.167], [8.785, 3.81, 1.419], [7.357, 8.027, 0.096], [5.635, 1.959, 10.832], [5.913, 8.532, 4.27], [0.583, 2.708, 2.741], [10.471, 1.428, 0.646], [5.941, 0.197, 3.97], [3.388, 10.632, 10.329], [10.35, 2.986, 8.656], [5.381, 7.785, 1.801], [1.969, 4.371, 6.551], [9.856, 6.446, 7.313], [2.708, 6.117, 1.767], [4.043, 2.312, 3.24], [7.365, 6.115, 8.156], [4.695, 8.267, 10.472], [10.791, 0.346, 8.321], [8.268, 1.393, 5.009], [3.451, 10.265, 2.016], [6.044, 10.345, 0.332], [7.42, 1.591, 2.46], [8.061, 0.831, 10.417], [8.023, 4.825, 6.013], [3.883, 9.837, 4.994], [7.368, 9.068, 8.301], [3.656, 6.117, 7.708], [0.94, 8.4, 3.172], [1.745, 2.107, 8.049]], "Si": [[7.424, 4.844, 9.294], [6.871, 4.463, 4.812], [0.934, 8.382, 10.234], [5.49, 3.714, 0.222], [10.79, 9.817, 7.664], [1.874, 2.563, 6.427], [5.965, 9.966, 7.949], [7.574, 0.586, 3.788], [7.569, 3.24, 2.287], [2.511, 10.714, 0.735], [2.903, 4.728, 7.996], [2.028, 5.358, 4.928], [0.596, 1.386, 1.783], [3.674, 9.178, 9.535], [6.507, 0.607, 10.347], [4.183, 3.006, 4.72], [7.032, 7.326, 4.363], [5.489, 9.938, 4.943], [8.712, 8.86, 2.663], [8.346, 6.229, 6.801], [7.919, 9.147, 6.67], [0.338, 9.517, 2.105], [0.091, 1.876, 7.808], [5.906, 8.596, 0.5]]}}, "run_times": ["melt and quench on the learned potential PET-MAD-S 1.6, 6 runs (101 atoms): 4,031 to 4,603 s each on 4 vCPUs (AMD EPYC, Intel Xeon).", "r²SCAN+rVV10 relaxation in VASP, 6 runs (101 atoms): 297 to 1,548 s each on 16 vCPUs (AMD EPYC, Intel Xeon).", "r²SCAN response to a field in VASP, 4 runs (101 atoms): 944 to 1,848 s each on 16 vCPUs (AMD EPYC).", "r²SCAN+rVV10 force constants in VASP, 4 runs (101 atoms): 580 to 1,406 s each on 16 vCPUs (AMD EPYC).", "r²SCAN+rVV10 elastic constants in VASP, 6 runs (101 atoms): 649 to 1,428 s each on 16 vCPUs (AMD EPYC, Intel Xeon).", "HSE06 levels in VASP, 4 runs (101 atoms): 166 to 216 s each on 16 vCPUs (AMD EPYC, Intel Xeon).", "r²SCAN optical spectrum in VASP, 4 runs (101 atoms): 474 to 702 s each on 16 vCPUs (AMD EPYC, Intel Xeon)."]}